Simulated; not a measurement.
{"title": "A matched pair for the selective deposition of Mo: MoCl₅, with PhNMe₂ as the inhibitor, on Mo(110) and on Si₃N₄", "precursor": "MoCl₅ [molybdenum pentachloride]", "inhibitor": "PhNMe₂ [N,N-dimethylaniline]", "co-reactant": "H₂ [hydrogen]", "series": ["Selective deposition: MoCl₅ [molybdenum pentachloride], after each inhibitor, on two surfaces. The first is bare Mo(110), and the second is amorphous Si₃N₄ with 4.3 NH₂ and 4.3 NH per nm²"], "method": "Plane-wave PAW DFT, on periodic slabs. Learned potentials quenched any glass and proposed the poses and paths, and r²SCAN+rVV10 refined the lowest, so it gives the structures, bond lengths and charges. The other functionals' energies are single points on those structures, with hybrids only where the slab has a gap. A lower pose or path may exist, and only a few sorts of first reaction were searched. On a layer those were up to three sorts at what is left of the surface, and one attack on the inhibitor.", "known_errors": "Such calculations failed our test of whether they predict a measured selectivity. A kinetic rule, which we fixed beforehand, turned their energies into a call of growth on one surface, on the other, or with no selectivity. It was right for 22 of 50 published cases (44%), where always saying “no selectivity” is right for 25. Of the 25 selective cases it got 6 and had 3 backwards, and it called 9 of the other 25 selective. Where all the functionals agreed it was right for 19 of 38. On 24 further cases it got 11, as does that same guess. This tests the slabs, the energies and that rule together, and says nothing of any one energy's accuracy. The simpler comparisons of rates that are given here weren't tested themselves, and neither they nor the methods' agreement should be read as a forecast of whether or where a film grows. Each surface is one small, ideal patch, which is taken to stay as it is. A rate is that of the most reactive site that was found, however scarce, so a face with few such sites can seem as reactive as one with many. Steps, grain boundaries, dirt, later reactions, the precursor's decomposition in the gas and the growth of nuclei are left out, so a ratio of first steps' rates isn't a film's selectivity. This method's transition states missed our check against measurements: r²SCAN+rVV10 put 18 of 19, mostly of small molecules on silicon and metals, lower against the gas than experiments do, and was off by 0.38 eV on average (76% of their mean size, or 3.7 decades in a rate at 250 °C), and rev-vdW-DF2 by 0.30 eV (59%). A second check judged r²SCAN+rVV10's mean errors by pass marks that we fixed beforehand. Its measurements are mostly of small molecules, and its desorptions mostly of weakly bound ones, near 200 K. The 55 free-energy barriers to desorption from metals were 22% off, mostly too high, which passes, but is no better than guessing one value for all (rev-vdW-DF2 was 30% off, mostly too low, and misses). Without Au and Ag r²SCAN+rVV10's error is 32%, which would miss. The 31 on bare oxides and graphite were 18% off, which passes (rev-vdW-DF2 was 29% off, and misses). The 20 prefactors of desorption were 1.5 decades off, mostly too high, which only just passes, but is no better than guessing one value for all. The 16 free-energy barriers to a first reaction on metals were 26% off, mostly too low, which misses (rev-vdW-DF2 was 26% off, mostly too low, and misses). The 14 free-energy barriers to a layer's decomposition on metals were 51% off, mostly too high, which misses, and is no better than guessing one value for all (rev-vdW-DF2 was 50% off, and misses). The worst was four times too high, in a perfect layer that left its fragments no free site, and 3 more layers gave no value. The 10 chances that a precursor reacts at a collision were 4.2 decades off, too high in 8, which misses, and is no better than guessing one value for all (rev-vdW-DF2 was 4.0 decades off, too high in 8, and misses). About half of those references are our estimates from the dose that saturates a face, whereas the calculation is for its best site. The 12 chances that H₂ or CH₄ reacts at a collision with a metal were 1.6 decades off, too high in 12, which passes (rev-vdW-DF2 was 1.0 decades off, too high in 10, and passes). The 43 full layers' densities were 27% off, which misses. On metals the outcome was right for 42 of 43 molecules that react on heating, and 18 of 27 that leave whole, which misses. Another 5 of its slowest cases hadn't ended. No rate was checked for a precursor of Mo, Ru or Hf, on a native oxide, or for any precursor on a layer. The Si₃N₄ slab isn't in its lowest form. The values here count from the slab as it was prepared, unless they say otherwise.", "definitions": "Energies are electronic ones, in eV, with no zero-point term. A binding energy, a top and a reaction energy count from the surface and the molecule apart, and are negative where they lie lower. A reaction's top is its highest saddle, or what stands in for one, and its products may lie higher still. Its barrier is that top above the whole molecule's bound state, as it's given. No barrier was searched between that state and the gas or a path's start, so the desorption barrier is taken as the binding's size. A reaction's values are those of the site where its path was followed, and its product may lie lower at another. A table of the fastest reaction's rates takes each method's own fastest at each temperature. But on a layer each reaction's way in from the gas was followed too, and gives the top where it's the harder step. A layer's loss counts from the intact layer, with any co-reactant apart. It's that of one of the better-held molecules, so a weaker one may go sooner, and the last ones later. A method that has no value for it is given r²SCAN+rVV10's in the fates. Those and the uptakes are a freshly dosed layer's, before any co-reactant. A star marks what is bound to the surface, and ·H a molecule or ligand that has taken up a hydrogen.", "rates": {"about": "Rates are by transition-state theory, from each named method's energies on r²SCAN+rVV10's structures, with a value for each temperature. The spread is the range of the methods' logarithms. rev-vdW-DF2 and optB88-vdW are close kin, so their agreement shows little. Gases are ideal, with their translation, rigid rotation, symmetry number and spin. Calculated vibrations are r²SCAN+rVV10's harmonic ones, of the whole molecule and of the surface's light atoms that it engages. A small imaginary one counts as real, and any under 50 cm⁻¹ is raised to that. Vibrations from the clean face are r²SCAN+rVV10's harmonic ones for the same sort of state without the inhibitor, so they leave out any entropy that crowding takes. Estimated vibrations come from a rule of ours, which turns a gas's rigid motions into soft vibrations and is fitted to calculated ones, so their prefactors are only typical ones. On 919 calculated states, most of them outside that fit, it misses the free energy's thermal part by 12% on average (about 13-fold in a rate at 280 °C), and by far more with bulky ligands, so it's shifted to match a like calculated state where there is one. Every site is taken to cover 0.2 nm², to match the calculated one, to ignore its neighbours and to trap each molecule that strikes it while it's empty. Desorption follows from that by detailed balance. “At once” marks a constant over kT/h, about 10¹³ s⁻¹, where this theory fails and no spread is given. A reaction's rate is how fast an unreacted site is converted for good, if that were its only reaction. A product can fall back until its by-product leaves, or until a further step uses it up, which is assumed to take a second. Only the time that a site spends unreacted is counted, so a rate can exceed that step's. A reaction with no barrier, whose product lies below the bound molecule, is taken straight from the gas, with no wait as that molecule, so its rate is an upper limit. A layer's group that leaves as a molecule counts as lost only once it's in the gas. An H atom that splits off an arriving molecule on a metal is assumed not to return. The rate includes the wait for a molecule, so it can't exceed the collisions, and methods that all reach that limit may still differ on the barrier. Tunnelling, other conformers and a weakly bound molecule's free gliding are left out, so the spread isn't the whole error. These are single steps on an ideal face, and not rates of growth.", "celsius": [250, 400, 550], "pressures_Pa": {"inhibitor": 100, "co-reactant": 100}}, "surfaces": {"Mo(110)": {"is": "bare Mo(110)", "work_function_eV": {"r²SCAN+rVV10": 4.74}}, "Si₃N₄": {"is": "amorphous Si₃N₄ with 4.3 NH₂ and 4.3 NH per nm²", "note": "This is one patch of 1.2 nm² of one glass, whose sites differ from each other and from other patches'. Its top has tetrahedra that share an edge, which may be unusually reactive.", "slab's_band_edges_from_the_vacuum_eV": {"r²SCAN+rVV10": {"highest_filled": -4.53, "lowest_empty": -0.76}, "HSE06-D3(BJ)": {"highest_filled": -5.15, "lowest_empty": -0.75}}}}, "precursor_on_the_clean_surfaces": {"Mo(110)": {"cell": "1.12 nm², 64 atoms before the gas, 3×3 k-points and 510 eV", "doubts": ["Some of these results are doubtful; see the notes after them."], "whole_molecule": {"held_by": "4 bonds between its Mo and the face's Mo and 8 bonds between its Cl and the face's Mo", "shortest_distances_Å": {"its Mo to the face's Mo": 2.58, "its Cl to the face's Mo": 2.41}, "its_most_stretched_bond": "Mo–Cl, by 16%", "bader_charge_of_the_bound_molecule_e": -1.8, "binding_energy_eV": {"r²SCAN+rVV10": -6.78, "rev-vdW-DF2": -6.31, "optB88-vdW": -6.23, "spread": "0.55 eV (8%)"}, "vibrations": "calculated", "desorption": {"log10_prefactor_per_second_at_400_C": 17.4, "log10_rate_constant_per_second": {"r²SCAN+rVV10": [-46.6, -32.3, -23.3], "rev-vdW-DF2": [-42.0, -28.8, -20.4], "optB88-vdW": [-41.3, -28.2, -19.9], "spread": [5.3, 4.1, 3.4]}}}, "fastest_reaction_by_r²SCAN+rVV10_at_400_C": {"equation": "MoCl₅ → MoCl₄* + Cl*", "doubts": ["Some of these results are doubtful; see the notes after them."], "sort": "scission of its Mo–Cl bond", "bader_charge_of_the_gas's_atoms_at_its_end_e": -2.19, "reaction_energy_eV": {"r²SCAN+rVV10": -7.56, "rev-vdW-DF2": -6.98, "optB88-vdW": -6.85, "spread": "0.71 eV (9%)"}, "vibrations": "calculated", "notes_on_the_results": {"doubts": ["No barrier was found on the path to its product, so its rate is an upper limit."]}}, "notes_on_the_results": {"doubts": ["The search for poses also met a reacted state (MoCl₅ → MoCl₃* + Cl* + Cl*) at about -7.7 eV in r²SCAN+rVV10, below the bound molecule and every product on the surface that is given. No path to it is given, so the molecule may be held more firmly than these values and rates suggest."]}}, "Si₃N₄": {"cell": "1.16 nm², 105 atoms before the gas, 1×1 k-points and 510 eV", "doubts": ["Some of these results are doubtful; see the notes after them."], "whole_molecule": {"held_by": "1 bond between its Mo and the face's N and 2 hydrogen bonds between its Cl and the face's H", "shortest_distances_Å": {"its Mo to the face's N": 1.88, "its Cl to the face's H": 2.08}, "its_most_stretched_bond": "Mo–Cl, by 10%", "bader_charge_of_the_bound_molecule_e": -0.68, "binding_energy_eV": {"r²SCAN+rVV10": -2.49, "rev-vdW-DF2": -2.27, "optB88-vdW": -2.47, "HSE06-D3(BJ)": -2.83, "spread": "0.56 eV (22%)"}, "vibrations": "calculated", "desorption": {"log10_prefactor_per_second_at_400_C": 18.3, "log10_rate_constant_per_second": {"r²SCAN+rVV10": [-4.3, 0.8, 3.9], "rev-vdW-DF2": [-2.2, 2.4, 5.2], "optB88-vdW": [-4.1, 0.9, 4.1], "HSE06-D3(BJ)": [-7.5, -1.8, 1.9], "spread": [5.3, 4.2, 3.3]}}}, "fastest_reaction_by_r²SCAN+rVV10_at_400_C": {"equation": "N–H* + MoCl₅ → N–MoCl₄* + HCl", "sort": "exchange of its Cl with the face's N–H", "lengths_at_its_top_Å": {"N–H, parting": 3.25, "Mo–Cl, parting": 3.53, "Mo–N, forming": 1.92}, "vibrations": "calculated", "log10_prefactor_per_second_at_400_C": 12.4, "notes_on_the_results": {"doubts": ["At its path's end the HCl has given its proton to another atom, so its desorption energy includes its forming again."]}}, "other_reactions": [{"equation": "MoCl₅ → MoCl₅*, with new covalent bonds", "r²SCAN+rVV10": {"reaction_energy_eV": -1.59}, "notes_on_the_results": {"doubts": ["At 400 °C its product mostly falls back."]}}], "notes_on_the_results": {"doubts": ["One of the face's protons moved to, or well towards, another atom under the bound molecule. The binding includes that, and no barrier to it was searched for."]}}}, "inhibitor_on_the_clean_surfaces": {"Mo(110)": {"cell": "1.12 nm², 64 atoms before the gas, 3×3 k-points and 510 eV", "whole_molecule": {"held_by": "9 bonds between its C and the face's Mo and 1 bond between its N and the face's Mo", "shortest_distances_Å": {"its C to the face's Mo": 2.2, "its N to the face's Mo": 2.35}, "its_most_stretched_bond": "C–C, by 6%", "bader_charge_of_the_bound_molecule_e": -1.02, "binding_energy_eV": {"r²SCAN+rVV10": -3.58, "rev-vdW-DF2": -3.22, "optB88-vdW": -3.03, "spread": "0.55 eV (15%)"}, "vibrations": "calculated", "desorption": {"log10_prefactor_per_second_at_400_C": 19.8, "log10_rate_constant_per_second": {"r²SCAN+rVV10": [-14.5, -6.8, -2.0], "rev-vdW-DF2": [-11.1, -4.2, 0.1], "optB88-vdW": [-9.3, -2.8, 1.3], "spread": [5.2, 4.0, 3.3]}}}, "fastest_reaction_by_r²SCAN+rVV10_at_400_C": {"equation": "PhNMe₂ → C₈H₁₀N* + H*, by C–H scission", "sort": "scission of one of its C–H bonds", "lengths_at_its_top_Å": {"C–H, parting": 1.46}, "bader_charge_of_the_gas's_atoms_at_its_end_e": -1.91, "barrier_eV": {"r²SCAN+rVV10": 0.87, "rev-vdW-DF2": 0.88, "optB88-vdW": 1.0, "spread": "0.13 eV (15%)"}, "top_eV": {"r²SCAN+rVV10": -2.71, "rev-vdW-DF2": -2.34, "optB88-vdW": -2.04, "spread": "0.67 eV (25%)"}, "reaction_energy_eV": {"r²SCAN+rVV10": -4.28, "rev-vdW-DF2": -3.83, "optB88-vdW": -3.53, "spread": "0.75 eV (18%)"}, "vibrations": "calculated", "log10_prefactor_per_second_at_400_C": 13.5}, "log10_rate_of_the_fastest_reaction_per_site_per_second": {"r²SCAN+rVV10": [5.3, 5.3, 5.2], "rev-vdW-DF2": [5.3, 5.3, 5.2], "optB88-vdW": [5.0, 5.3, 5.2], "spread": [0.3, 0.0, 0.0]}}, "Si₃N₄": {"cell": "1.16 nm², 105 atoms before the gas, 1×1 k-points and 510 eV", "whole_molecule": {"held_by": "no bond or hydrogen bond, going by distances", "shortest_distances_Å": {"its H to the face's H": 2.02}, "bader_charge_of_the_bound_molecule_e": -0.02, "binding_energy_eV": {"r²SCAN+rVV10": -0.8, "rev-vdW-DF2": -0.71, "optB88-vdW": -0.93, "HSE06-D3(BJ)": -0.9, "ωB97M-V": -0.9, "spread": "0.22 eV (28%)"}, "vibrations": "calculated", "desorption": {"log10_prefactor_per_second_at_400_C": 17.2, "log10_rate_constant_per_second": {"r²SCAN+rVV10": [10.9, 12.3, 13.2], "rev-vdW-DF2": [11.7, 13.0, "at once"], "optB88-vdW": [9.6, 11.3, 12.4], "HSE06-D3(BJ)": [9.9, 11.6, 12.6], "ωB97M-V": [9.9, 11.6, 12.6], "spread": [2.1, 1.7, null]}}}, "reactions": "None was found, of the sorts that are searched."}}, "inhibitor_layers": {"Mo(110)": {"form": "a layer of C₈H₁₀N from PhNMe₂, held by C–Mo and N–Mo bonds (PhNMe₂ → C₈H₁₀N* + ½ H₂)", "doubts": ["Some of these results are doubtful; see the notes after them."], "molecules_in_the_cell": 3, "molecules_per_nm2": 2.0, "height_Å": 4.3, "bonds_to_the_face": {"C–Mo": {"for_each_molecule": 12.0, "mean_Å": 2.43}, "N–Mo": {"for_each_molecule": 1.0, "mean_Å": 2.24}}, "share_of_the_face_hidden_from_above": 0.91, "widest_opening_with_one_missing_Å": 5.2, "energy_of_adding_the_first_eV": {"r²SCAN+rVV10": -3.55, "rev-vdW-DF2": -3.26, "optB88-vdW": -2.99, "spread": "0.56 eV (16%)"}, "loss_by_H₂": {"equation": "C₈H₁₀N* + H₂ → PhNMe₂ + H*", "doubts": ["Some of these results are doubtful; see the notes after them."], "top_eV": {"r²SCAN+rVV10": 0.43, "rev-vdW-DF2": 0.51, "optB88-vdW": 0.59, "spread": "0.16 eV (37%)"}, "note": "In r²SCAN+rVV10 its top is crossed far faster than this, and the rate is set by the escape of what leaves.", "reaction_energy_with_the_by_product_adsorbed_eV": {"r²SCAN+rVV10": -0.57, "rev-vdW-DF2": -0.46, "optB88-vdW": -0.51, "spread": "0.11 eV (19%)"}, "reaction_energy_with_the_by_product_in_the_gas_eV": {"r²SCAN+rVV10": 2.26, "rev-vdW-DF2": 2.03, "optB88-vdW": 1.84, "spread": "0.42 eV (19%)"}, "vibrations": "calculated", "log10_rate_per_molecule_per_second": {"r²SCAN+rVV10": [-17.3, -9.1, -4.8], "rev-vdW-DF2": [-13.3, -6.4, -3.4], "optB88-vdW": [-10.8, -4.9, -2.2], "spread": [6.5, 4.2, 2.6]}, "notes_on_the_results": {"doubts": ["Its path passes through a minimum at -1.44 eV in r²SCAN+rVV10, and its rate includes the wait there, with another state's vibrations standing in for that minimum's.", "The layer is crowded, in that its weakest molecule gains 0.8 eV less than a lone one in r²SCAN+rVV10. Any one molecule's loss can relieve that, so a fast loss may only thin the layer."]}}, "notes_on_the_results": {"doubts": ["The program warned of the cell with 4 molecules (density in vacuum)."]}}, "Si₃N₄": {"no_layer": "No layer was built, since by r²SCAN+rVV10 the whole molecule leaves within a second even at 100 °C, and no reaction that was found would leave a lasting product within an hour at 1 kPa and up to 400 °C."}}, "precursor_on_a_full_layer": {"Mo(110)": {"cell": "1.54 nm², with 145 atoms in the slab and its layer, 2×2 k-points and a cutoff of 510 eV", "not_searched": ["No further reaction was searched, since in the learned potential the precursor reacts freely with the face itself."], "whole_molecule": {"held_by": "bonding of its Cl to the face's Mo", "shortest_distances_Å": {"its Cl to the face's Mo": 2.52}, "height_of_its_Mo_above_the_undisturbed_layer's_highest_heavy_atom_Å": 0.4, "bader_charge_of_the_bound_molecule_e": -1.52, "binding_energy_eV": {"r²SCAN+rVV10": -3.25, "rev-vdW-DF2": -2.36, "optB88-vdW": -2.56, "spread": "0.89 eV (27%)"}, "vibrations": "estimated", "desorption": {"log10_prefactor_per_second_at_400_C": 18.1, "log10_rate_constant_per_second": {"r²SCAN+rVV10": [-11.9, -5.2, -1.0], "rev-vdW-DF2": [-3.4], "optB88-vdW": [-5.3, -0.1]}}}, "fastest_reaction_by_r²SCAN+rVV10_at_400_C": {"equation": "MoCl₅ → MoCl₄* + Cl*", "doubts": ["Some of these results are doubtful; see the notes after them."], "sort": "scission of its Mo–Cl bond", "reaction_energy_eV": {"r²SCAN+rVV10": -3.0, "rev-vdW-DF2": -2.32, "optB88-vdW": -2.42, "spread": "0.68 eV (23%)"}, "vibrations": "from the clean face and estimated", "notes_on_the_results": {"doubts": ["No barrier was found on the path to its product. By r²SCAN+rVV10 at 400 °C its product mostly falls back, so its rate rests on the assumed further step, and would be higher if that is quicker.", "That nothing hinders its way from the gas is the learned potential's finding alone."]}}, "log10_rate_of_the_fastest_reaction_per_site_per_second": {"r²SCAN+rVV10": [-2.4, -1.9], "rev-vdW-DF2": [-0.5, -0.4, -0.8], "optB88-vdW": [-1.3, -1.0, -0.9]}}}, "precursor_on_a_layer_with_one_molecule_missing": {"Mo(110)": {"cell": "1.54 nm², with 126 atoms in the slab and its layer, 2×2 k-points and a cutoff of 510 eV", "not_searched": ["No further reaction was searched, since in the learned potential the precursor reacts freely with the face itself."], "whole_molecule": {"held_by": "bonding of its Mo to the face's Mo and bonding of its Cl to the face's Mo", "shortest_distances_Å": {"its Cl to the face's Mo": 2.5, "its Mo to the face's Mo": 2.47}, "height_of_its_Mo_above_the_undisturbed_layer's_highest_heavy_atom_Å": -1.0, "bader_charge_of_the_bound_molecule_e": -1.93, "binding_energy_eV": {"r²SCAN+rVV10": -6.77, "rev-vdW-DF2": -6.14, "optB88-vdW": -6.14, "spread": "0.63 eV (9%)"}, "vibrations": "estimated", "desorption": {"log10_prefactor_per_second_at_400_C": 18.1, "log10_rate_constant_per_second": {"r²SCAN+rVV10": [-45.9, -31.6, -22.6], "rev-vdW-DF2": [-39.8, -26.9, -18.7], "optB88-vdW": [-39.8, -26.9, -18.7], "spread": [6.1, 4.7, 3.9]}}}, "fastest_reaction_by_r²SCAN+rVV10_at_400_C": {"equation": "MoCl₅ → MoCl₄* + Cl*, where the product has changes beyond this equation (1 more Cl parted from the Mo)", "doubts": ["Some of these results are doubtful; see the notes after them."], "sort": "scission of its Mo–Cl bond", "reaction_energy_eV": {"r²SCAN+rVV10": -7.68, "rev-vdW-DF2": -7.12, "optB88-vdW": -7.08, "spread": "0.60 eV (8%)"}, "vibrations": "from the clean face and estimated", "notes_on_the_results": {"doubts": ["No barrier was found on the path to its product, so its rate is an upper limit.", "That nothing hinders its way from the gas is the learned potential's finding alone.", "Other bonds changed too, or an inhibitor was pushed up, and the energies include that."]}}, "log10_rate_of_the_fastest_reaction_per_site_per_second": {"r²SCAN+rVV10": [4.1, 4.1, 4.0], "rev-vdW-DF2": [4.1, 4.1, 4.0], "optB88-vdW": [4.1, 4.1, 4.0], "spread": [0.0, 0.0, 0.0]}, "other_reactions": [{"equation": "MoCl₅ → its products* (Mo–Cl parted)", "doubts": ["Some of these results are doubtful; see the notes after them."], "r²SCAN+rVV10": {"reaction_energy_eV": -7.23}, "notes_on_the_results": {"doubts": ["No barrier was found.", "That nothing hinders its way from the gas is the learned potential's finding alone."]}}]}}, "comparison": {"about": "These are calculated steps on ideal slabs, and no forecast of whether or where a film grows, even where the methods agree. A rule that we built on such steps called 22 of 50 published cases of selective deposition rightly (44%), where always saying “no selectivity” gets 25. What follows comes from the same states as the rates above. The precursor's uptake is how often an empty site gains it for at least a second. Where the bound molecule stays that long, every collision is assumed to count, less any that a calculated saddle before that state turns back. Otherwise it's the collisions times the chance of its likeliest reaction that leaves its central atom there. It has a range where a product can fall back or carry that atom off, or where the whole molecule, if it ignored its neighbours, would fill most sites but leaves within a second, as the further step that uses that state up takes a second or no time. Where r²SCAN+rVV10 has a by-product leave within that second, its calculated exit is the further step, and gives no range. By our own criterion the inhibitor stays where a lone molecule takes the layer's form within 100 s at 100 Pa, and then can't return to the gas within a second. A form that loses an H to a metal, or an acidic one to a bare metallic nitride's N or a metal's adsorbed O (whose hop to the metal is assumed), stays instead unless it's over 0.2 eV uphill in free energy, with that H adsorbed or gone as H₂ at 0.1 Pa, and always where we lack the H's energy. The layer is then taken to be complete, unless heat removes one of its molecules, or takes one over the top of a scission on a metal (other than a β hydrogen's), within a second, which may only thin it, and the precursor then has no rate. Nor has it where a form that wouldn't last crosses such a top, or loses one of two fragments other than H, sooner than it returns to the gas. Otherwise, where no form stays the surface is taken to be clean, though a few molecules may still break there, and where only another form does, whose layer wasn't calculated, the precursor has no rate. A layer is full by our own cut-off on what a further molecule gains, and a missing molecule's site is as it was before the inhibitor came. Further bonds, cross-links and reactions of a molecule's leftover ligands are left out, and only a few sorts of loss were searched. A form that has given off a by-product is assumed not to return, though on a hydroxylated oxide it might, by taking a neighbouring OH's proton.", "the_inhibitor's_fate": {"Mo(110)": {"note": "These leave out its decomposition, which has no calculated rate.", "r²SCAN+rVV10": ["stays unless it decomposes", "stays unless it decomposes", "stays unless it decomposes"], "rev-vdW-DF2": ["stays unless it decomposes", "stays unless it decomposes", "stays unless it decomposes"], "optB88-vdW": ["stays unless it decomposes", "stays unless it decomposes", "stays unless it decomposes"]}, "Si₃N₄": {"r²SCAN+rVV10": ["doesn't stay", "doesn't stay", "doesn't stay"], "rev-vdW-DF2": ["doesn't stay", "doesn't stay", "doesn't stay"], "optB88-vdW": ["doesn't stay", "doesn't stay", "doesn't stay"], "HSE06-D3(BJ)": ["doesn't stay", "doesn't stay", "doesn't stay"], "ωB97M-V": ["doesn't stay", "doesn't stay", "doesn't stay"]}}, "log10_of_the_precursor's_uptake_on_Mo(110)_over_that_on_Si₃N₄": {"without the inhibitor": {"r²SCAN+rVV10": [0.0, 0.1, 0.5], "rev-vdW-DF2": [0.0, 0.5, "0.4 to 1.4"], "optB88-vdW": [0.0, 0.0]}}, "at_400_C": {"the inhibitor": "By r²SCAN+rVV10, on Mo(110) the inhibitor stays unless it decomposes, and on Si₃N₄ it doesn't stay. On Mo(110) no rate is given for the layer's loss by heat. The film's own surface is like Mo(110), so in this model further doses of the inhibitor would fare on the film as they do there.", "without the inhibitor": "By r²SCAN+rVV10, on Mo(110) the precursor binds by 6.8 eV and stays, and is assumed to be taken up at every collision, which is an upper limit, as any barrier on its way in is left out. On Si₃N₄ the precursor is taken up by reacting (N–H* + MoCl₅ → N–MoCl₄* + HCl), at about 10^4 s⁻¹. On Si₃N₄ that uptake is an empty site's, but most sites hold the whole molecule, and so react at about 10^2 s⁻¹. Its calculated uptake is within tenfold on the two by all 3 methods. It's over 1 s⁻¹ on both by all 3 methods."}}, "run_times": {"about": "Measured hours of all the calculations that this pair draws on, most of which other records share. A card is a GPU.", "programs": ["dft", "dft", "PET-MAD-S 1.6.0", "simple-dftd3 1.7"], "r²SCAN+rVV10": {"core_hours": 1102.71}, "rev-vdW-DF2": {"core_hours": 100.99}, "optB88-vdW": {"core_hours": 90.12}, "HSE06-D3(BJ)": {"core_hours": 0.03, "card_hours": 0.07}, "ωB97M-V": {"card_hours": 0.02}, "searches, and other runs": {"core_hours": 198.57, "card_hours": 0.1}}}